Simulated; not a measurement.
{"series": "Hf0.25Zr0.75O2 with n Si on cation sites, in a cell of 32 formula units, stress-free", "what_changes": "the number n", "about": "These values are gathered from the members' own records, and the series may have further members that aren't given here. A pair of members is compared in the methods that have both. The methods disagree on it if two put it in opposite orders, each by more than any stated margin, and it's otherwise too close to tell if one is within that margin. Signs are counted likewise. A percentage is null where the mean size is within the margin. Agreement between methods doesn't show that they're right.", "quantities": [{"quantity": "the monoclinic (P2₁/c) phase's energy over the polar phase's, in meV per formula unit", "methods_and_checks": ["DFT, from structures that the learned potential PET-MAD proposed. Each semilocal functional has its own relaxations, and any other method is a single point on those of r²SCAN+rVV10. The nearest checks against measurements follow, for r²SCAN+rVV10. The tetragonal phase's energy over the monoclinic's at 0 K, against the heats of that change in hot HfO2 and ZrO2: 28% too high on 2 values (mark 30%); the change is 98% off. This missed our marks. Whether the dopants with which one lab found a high remanent polarisation (Y, La, Sr, Ba, Nd, Sm and Er) favour polar over monoclinic HfO2, at 6.25%, more than those with a low one (Al, Ga, In, Mg, Co and Ni): 42 of 42 pairs go the right way. This met our marks. The order within either group wasn't tested. Which way HfO2's phases move with more Y, Sr, Ba, Mg or Ce, against experiment: 5 of 6 go the right way. This met our marks. The wrong one is Mg's."], "members": [{"member": "n = 0 (Zr24Hf8O64)", "r²SCAN+rVV10": -36.4, "r²SCAN": -52.9, "PBEsol": -54.5, "LDA": -41.7, "HSE06": -63.9}, {"member": "n = 1 (Zr24Hf7SiO64)", "r²SCAN+rVV10": -34.6, "r²SCAN": -52.7, "PBEsol": -49.3, "LDA": -35.1, "HSE06": -66.5}, {"member": "n = 2 (Zr23Hf7Si2O64)", "note": "Its own record lists a doubt. Of two searches for the stress-free polar phase, before any neutral vacancy was added, the less distorted cell was kept, which lay 21% of the way to another phase or variant. The other, at 35%, was 6 meV per formula unit lower in r²SCAN+rVV10.", "r²SCAN+rVV10": -33.0, "r²SCAN": -51.0, "PBEsol": -43.9, "LDA": -29.6, "HSE06": -65.1}], "agreement": {"margin": 2.0, "all methods": {"on_each_member's_sign": {"agree": 3, "disagree": 0}, "on_each_pair's_order": {"agree": 0, "disagree": 1, "too_close_to_tell": 2}}, "r²SCAN against r²SCAN+rVV10": {"on_each_member's_sign": {"agree": 3, "disagree": 0}, "on_each_pair's_order": {"agree": 0, "disagree": 0, "too_close_to_tell": 3}, "mean_difference": -17.5, "mean_absolute_difference_as_percent_of_the_mean_size": 50.6, "mean_absolute_difference_in_changes_between_members_as_percent_of_their_mean_size": 47.1}, "PBEsol against r²SCAN+rVV10": {"on_each_member's_sign": {"agree": 3, "disagree": 0}, "on_each_pair's_order": {"agree": 1, "disagree": 0, "too_close_to_tell": 2}, "mean_difference": -14.6, "mean_absolute_difference_as_percent_of_the_mean_size": 42.0, "mean_absolute_difference_in_changes_between_members_as_percent_of_their_mean_size": 211.8}, "LDA against r²SCAN+rVV10": {"on_each_member's_sign": {"agree": 3, "disagree": 0}, "on_each_pair's_order": {"agree": 1, "disagree": 0, "too_close_to_tell": 2}, "mean_difference": -0.8, "mean_absolute_difference_as_percent_of_the_mean_size": 8.8, "mean_absolute_difference_in_changes_between_members_as_percent_of_their_mean_size": 255.9}, "HSE06 against r²SCAN+rVV10": {"on_each_member's_sign": {"agree": 3, "disagree": 0}, "on_each_pair's_order": {"agree": 0, "disagree": 0, "too_close_to_tell": 3}, "mean_difference": -30.5, "mean_absolute_difference_as_percent_of_the_mean_size": 88.0, "mean_absolute_difference_in_changes_between_members_as_percent_of_their_mean_size": 135.3}}}, {"quantity": "the tetragonal (P4₂/nmc) phase's energy over the polar phase's, in meV per formula unit", "methods_and_checks": ["DFT, from structures that the learned potential PET-MAD proposed. Each semilocal functional has its own relaxations, and any other method is a single point on those of r²SCAN+rVV10. The nearest checks against measurements follow, for r²SCAN+rVV10. The tetragonal phase's energy over the monoclinic's at 0 K, against the heats of that change in hot HfO2 and ZrO2: 28% too high on 2 values (mark 30%); the change is 98% off. This missed our marks. Whether the dopants with which one lab found a high remanent polarisation (Y, La, Sr, Ba, Nd, Sm and Er) favour polar over monoclinic HfO2, at 6.25%, more than those with a low one (Al, Ga, In, Mg, Co and Ni): 42 of 42 pairs go the right way. This met our marks. The order within either group wasn't tested. Which way HfO2's phases move with more Y, Sr, Ba, Mg or Ce, against experiment: 5 of 6 go the right way. This met our marks. The wrong one is Mg's."], "members": [{"member": "n = 0 (Zr24Hf8O64)", "r²SCAN+rVV10": 40.3, "r²SCAN": 43.3, "PBEsol": 38.2, "LDA": 24.6, "HSE06": 42.8}, {"member": "n = 1 (Zr24Hf7SiO64)", "r²SCAN+rVV10": -8.2, "r²SCAN": -5.4, "PBEsol": -2.9, "LDA": -17.9, "HSE06": -4.2}, {"member": "n = 2 (Zr23Hf7Si2O64)", "note": "Its own record lists a doubt. Of two searches for the stress-free polar phase, before any neutral vacancy was added, the less distorted cell was kept, which lay 21% of the way to another phase or variant. The other, at 35%, was 6 meV per formula unit lower in r²SCAN+rVV10.", "r²SCAN+rVV10": -35.7, "r²SCAN": -33.6, "PBEsol": -25.6, "LDA": -36.3, "HSE06": -31.4}], "agreement": {"margin": 2.0, "all methods": {"on_each_member's_sign": {"agree": 3, "disagree": 0}, "on_each_pair's_order": {"agree": 3, "disagree": 0}}, "r²SCAN against r²SCAN+rVV10": {"on_each_member's_sign": {"agree": 3, "disagree": 0}, "on_each_pair's_order": {"agree": 3, "disagree": 0}, "mean_difference": 2.63, "mean_absolute_difference_as_percent_of_the_mean_size": 9.4, "mean_absolute_difference_in_changes_between_members_as_percent_of_their_mean_size": 1.2}, "PBEsol against r²SCAN+rVV10": {"on_each_member's_sign": {"agree": 3, "disagree": 0}, "on_each_pair's_order": {"agree": 3, "disagree": 0}, "mean_difference": 4.43, "mean_absolute_difference_as_percent_of_the_mean_size": 20.8, "mean_absolute_difference_in_changes_between_members_as_percent_of_their_mean_size": 16.1}, "LDA against r²SCAN+rVV10": {"on_each_member's_sign": {"agree": 3, "disagree": 0}, "on_each_pair's_order": {"agree": 3, "disagree": 0}, "mean_difference": -8.67, "mean_absolute_difference_as_percent_of_the_mean_size": 30.9, "mean_absolute_difference_in_changes_between_members_as_percent_of_their_mean_size": 19.9}, "HSE06 against r²SCAN+rVV10": {"on_each_member's_sign": {"agree": 3, "disagree": 0}, "on_each_pair's_order": {"agree": 3, "disagree": 0}, "mean_difference": 3.6, "mean_absolute_difference_as_percent_of_the_mean_size": 12.8, "mean_absolute_difference_in_changes_between_members_as_percent_of_their_mean_size": 2.4}}}, {"quantity": "the polar phase's gap, in eV", "methods_and_checks": ["DFT, from structures that the learned potential PET-MAD proposed. Each semilocal functional has its own relaxations, and any other method is a single point on those of r²SCAN+rVV10. The gap counts a defect's level. The nearest checks against measurements follow. The HSE06 gap, against a film of Hf0.5Zr0.5O2: 6% too high on 1 value (mark 10%). This met our marks."], "members": [{"member": "n = 0 (Zr24Hf8O64)", "r²SCAN+rVV10": 4.49, "r²SCAN": 4.48, "PBEsol": 3.95, "LDA": 3.97, "HSE06": 5.62}, {"member": "n = 1 (Zr24Hf7SiO64)", "r²SCAN+rVV10": 4.42, "r²SCAN": 4.45, "PBEsol": 3.87, "LDA": 3.88, "HSE06": 5.56}, {"member": "n = 2 (Zr23Hf7Si2O64)", "note": "Its own record lists a doubt. Of two searches for the stress-free polar phase, before any neutral vacancy was added, the less distorted cell was kept, which lay 21% of the way to another phase or variant. The other, at 35%, was 6 meV per formula unit lower in r²SCAN+rVV10.", "r²SCAN+rVV10": 4.42, "r²SCAN": 4.44, "PBEsol": 3.89, "LDA": 3.88, "HSE06": 5.56}], "agreement": {"margin": 0.03, "all methods": {"on_each_member's_sign": {"agree": 3, "disagree": 0}, "on_each_pair's_order": {"agree": 1, "disagree": 0, "too_close_to_tell": 2}}, "r²SCAN against r²SCAN+rVV10": {"on_each_member's_sign": {"agree": 3, "disagree": 0}, "on_each_pair's_order": {"agree": 1, "disagree": 0, "too_close_to_tell": 2}, "mean_difference": 0.0133, "mean_absolute_difference_as_percent_of_the_mean_size": 0.5, "mean_absolute_difference_in_changes_between_members_as_percent_of_their_mean_size": 57.1}, "PBEsol against r²SCAN+rVV10": {"on_each_member's_sign": {"agree": 3, "disagree": 0}, "on_each_pair's_order": {"agree": 2, "disagree": 0, "too_close_to_tell": 1}, "mean_difference": -0.54, "mean_absolute_difference_as_percent_of_the_mean_size": 12.2, "mean_absolute_difference_in_changes_between_members_as_percent_of_their_mean_size": 28.6}, "LDA against r²SCAN+rVV10": {"on_each_member's_sign": {"agree": 3, "disagree": 0}, "on_each_pair's_order": {"agree": 2, "disagree": 0, "too_close_to_tell": 1}, "mean_difference": -0.533, "mean_absolute_difference_as_percent_of_the_mean_size": 12.0, "mean_absolute_difference_in_changes_between_members_as_percent_of_their_mean_size": 28.6}, "HSE06 against r²SCAN+rVV10": {"on_each_member's_sign": {"agree": 3, "disagree": 0}, "on_each_pair's_order": {"agree": 2, "disagree": 0, "too_close_to_tell": 1}, "mean_difference": 1.14, "mean_absolute_difference_as_percent_of_the_mean_size": 25.6, "mean_absolute_difference_in_changes_between_members_as_percent_of_their_mean_size": 14.3}}}, {"quantity": "the barrier to uniform reversal by the tetragonal structure, in meV per formula unit", "methods_and_checks": ["DFT, from structures that the learned potential PET-MAD proposed. Each semilocal functional has its own relaxations, and any other method is a single point on those of r²SCAN+rVV10. A barrier is its top over the starting state, so it leaves out the larger climb from any lower structure on the way. Barriers have no measured values. The nearest checks against measurements follow, for r²SCAN+rVV10. The steepest slope of a uniform reversal's energy against its polarisation, on the route where it's least, against the coercive fields along c of (111) HfO2 films with Ce, Y or Zr: 7.7 times as large on 5 values (mark 50%). This missed our marks. Films switch by nuclei and moving walls."], "members": [{"member": "n = 0 (Zr24Hf8O64)", "r²SCAN+rVV10": 51.6, "r²SCAN": 50.5, "PBEsol": 49.9, "LDA": 47.3, "HSE06": 49.8}, {"member": "n = 1 (Zr24Hf7SiO64)", "r²SCAN+rVV10": 15.2, "r²SCAN": 12.5, "PBEsol": 19.9, "LDA": 21.4, "HSE06": 11.9}, {"member": "n = 2 (Zr23Hf7Si2O64)", "note": "Its own record lists a doubt. Of two searches for the stress-free polar phase, before any neutral vacancy was added, the less distorted cell was kept, which lay 21% of the way to another phase or variant. The other, at 35%, was 6 meV per formula unit lower in r²SCAN+rVV10. In r²SCAN+rVV10 the band by the tetragonal structure passes through a structure 36 meV per formula unit below both polar states. The barrier that is given counts from the start, and the climb out of that structure is larger.", "r²SCAN+rVV10": 17.7, "r²SCAN": 15.6, "PBEsol": 21.3, "LDA": 23.5, "HSE06": 15.4}], "agreement": {"margin": 2.0, "all methods": {"on_each_member's_sign": {"agree": 3, "disagree": 0}, "on_each_pair's_order": {"agree": 2, "disagree": 0, "too_close_to_tell": 1}}, "r²SCAN against r²SCAN+rVV10": {"on_each_member's_sign": {"agree": 3, "disagree": 0}, "on_each_pair's_order": {"agree": 3, "disagree": 0}, "mean_difference": -1.97, "mean_absolute_difference_as_percent_of_the_mean_size": 7.0, "mean_absolute_difference_in_changes_between_members_as_percent_of_their_mean_size": 4.4}, "PBEsol against r²SCAN+rVV10": {"on_each_member's_sign": {"agree": 3, "disagree": 0}, "on_each_pair's_order": {"agree": 2, "disagree": 0, "too_close_to_tell": 1}, "mean_difference": 2.2, "mean_absolute_difference_as_percent_of_the_mean_size": 11.8, "mean_absolute_difference_in_changes_between_members_as_percent_of_their_mean_size": 17.6}, "LDA against r²SCAN+rVV10": {"on_each_member's_sign": {"agree": 3, "disagree": 0}, "on_each_pair's_order": {"agree": 3, "disagree": 0}, "mean_difference": 2.57, "mean_absolute_difference_as_percent_of_the_mean_size": 19.3, "mean_absolute_difference_in_changes_between_members_as_percent_of_their_mean_size": 28.8}, "HSE06 against r²SCAN+rVV10": {"on_each_member's_sign": {"agree": 3, "disagree": 0}, "on_each_pair's_order": {"agree": 3, "disagree": 0}, "mean_difference": -2.47, "mean_absolute_difference_as_percent_of_the_mean_size": 8.8, "mean_absolute_difference_in_changes_between_members_as_percent_of_their_mean_size": 4.1}}}, {"quantity": "the barrier to uniform reversal across the cation planes, in meV per formula unit", "methods_and_checks": ["DFT, from structures that the learned potential PET-MAD proposed. Each semilocal functional has its own relaxations, and any other method is a single point on those of r²SCAN+rVV10. A barrier is its top over the starting state, so it leaves out the larger climb from any lower structure on the way. Barriers have no measured values. The nearest checks against measurements follow, for r²SCAN+rVV10. The steepest slope of a uniform reversal's energy against its polarisation, on the route where it's least, against the coercive fields along c of (111) HfO2 films with Ce, Y or Zr: 7.7 times as large on 5 values (mark 50%). This missed our marks. Films switch by nuclei and moving walls."], "members": [{"member": "n = 0 (Zr24Hf8O64)", "r²SCAN+rVV10": 138.6, "r²SCAN": 152.0, "PBEsol": 143.6, "LDA": 139.5, "HSE06": 172.6}, {"member": "n = 1 (Zr24Hf7SiO64)", "r²SCAN+rVV10": 150.2, "r²SCAN": 161.6, "PBEsol": 155.0, "LDA": 145.8, "HSE06": 180.9}, {"member": "n = 2 (Zr23Hf7Si2O64)", "note": "Its own record lists a doubt. Of two searches for the stress-free polar phase, before any neutral vacancy was added, the less distorted cell was kept, which lay 21% of the way to another phase or variant. The other, at 35%, was 6 meV per formula unit lower in r²SCAN+rVV10.", "r²SCAN+rVV10": 167.1, "r²SCAN": 175.7, "PBEsol": 170.2, "LDA": 170.5, "HSE06": 192.9}], "agreement": {"margin": 2.0, "all methods": {"on_each_member's_sign": {"agree": 3, "disagree": 0}, "on_each_pair's_order": {"agree": 3, "disagree": 0}}, "r²SCAN against r²SCAN+rVV10": {"on_each_member's_sign": {"agree": 3, "disagree": 0}, "on_each_pair's_order": {"agree": 3, "disagree": 0}, "mean_difference": 11.1, "mean_absolute_difference_as_percent_of_the_mean_size": 7.3, "mean_absolute_difference_in_changes_between_members_as_percent_of_their_mean_size": 16.8}, "PBEsol against r²SCAN+rVV10": {"on_each_member's_sign": {"agree": 3, "disagree": 0}, "on_each_pair's_order": {"agree": 3, "disagree": 0}, "mean_difference": 4.3, "mean_absolute_difference_as_percent_of_the_mean_size": 2.8, "mean_absolute_difference_in_changes_between_members_as_percent_of_their_mean_size": 6.7}, "LDA against r²SCAN+rVV10": {"on_each_member's_sign": {"agree": 3, "disagree": 0}, "on_each_pair's_order": {"agree": 3, "disagree": 0}, "mean_difference": -0.0333, "mean_absolute_difference_as_percent_of_the_mean_size": 1.9, "mean_absolute_difference_in_changes_between_members_as_percent_of_their_mean_size": 27.4}, "HSE06 against r²SCAN+rVV10": {"on_each_member's_sign": {"agree": 3, "disagree": 0}, "on_each_pair's_order": {"agree": 3, "disagree": 0}, "mean_difference": 30.2, "mean_absolute_difference_as_percent_of_the_mean_size": 19.9, "mean_absolute_difference_in_changes_between_members_as_percent_of_their_mean_size": 28.8}}}, {"quantity": "the barrier on the lowest free path found, in meV per formula unit", "methods_and_checks": ["DFT, from structures that the learned potential PET-MAD proposed. Each semilocal functional has its own relaxations, and any other method is a single point on those of r²SCAN+rVV10. A barrier is its top over the starting state, so it leaves out the larger climb from any lower structure on the way. On a free path the rows of atoms needn't reverse in step, so its barrier depends on the cell's size. The main method is r²SCAN+rVV10. The other methods have only the saddle that is highest in the main one. Barriers have no measured values. The nearest checks against measurements follow, for r²SCAN+rVV10. The steepest slope of a uniform reversal's energy against its polarisation, on the route where it's least, against the coercive fields along c of (111) HfO2 films with Ce, Y or Zr: 7.7 times as large on 5 values (mark 50%). This missed our marks. Films switch by nuclei and moving walls."], "members": [{"member": "n = 0 (Zr24Hf8O64)", "note": "Its rows are in step at its top.", "r²SCAN+rVV10": 51.1, "r²SCAN": 50.1, "PBEsol": 49.3, "LDA": 45.7, "HSE06": 49.4}, {"member": "n = 1 (Zr24Hf7SiO64)", "r²SCAN+rVV10": 7.6, "r²SCAN": 6.2, "PBEsol": 12.8, "LDA": 12.2, "HSE06": 5.6}, {"member": "n = 2 (Zr23Hf7Si2O64)", "note": "Its own record lists a doubt. Of two searches for the stress-free polar phase, before any neutral vacancy was added, the less distorted cell was kept, which lay 21% of the way to another phase or variant. The other, at 35%, was 6 meV per formula unit lower in r²SCAN+rVV10. In PET-MAD the free path passes through a structure 26 meV per formula unit below both polar states. The barrier that is given counts from the start, and the climb out of that structure is larger.", "r²SCAN+rVV10": 2.8, "r²SCAN": 1.9, "PBEsol": 4.5, "LDA": 6.0, "HSE06": 1.3}], "agreement": {"margin": 2.0, "all methods": {"on_each_member's_sign": {"agree": 2, "disagree": 0, "too_close_to_tell": 1}, "on_each_pair's_order": {"agree": 3, "disagree": 0}}, "r²SCAN against r²SCAN+rVV10": {"on_each_member's_sign": {"agree": 2, "disagree": 0, "too_close_to_tell": 1}, "on_each_pair's_order": {"agree": 3, "disagree": 0}, "mean_difference": -1.1, "mean_absolute_difference_as_percent_of_the_mean_size": 5.4, "mean_absolute_difference_in_changes_between_members_as_percent_of_their_mean_size": 1.0}, "PBEsol against r²SCAN+rVV10": {"on_each_member's_sign": {"agree": 3, "disagree": 0}, "on_each_pair's_order": {"agree": 3, "disagree": 0}, "mean_difference": 1.7, "mean_absolute_difference_as_percent_of_the_mean_size": 14.1, "mean_absolute_difference_in_changes_between_members_as_percent_of_their_mean_size": 14.5}, "LDA against r²SCAN+rVV10": {"on_each_member's_sign": {"agree": 3, "disagree": 0}, "on_each_pair's_order": {"agree": 3, "disagree": 0}, "mean_difference": 0.8, "mean_absolute_difference_as_percent_of_the_mean_size": 21.5, "mean_absolute_difference_in_changes_between_members_as_percent_of_their_mean_size": 20.7}, "HSE06 against r²SCAN+rVV10": {"on_each_member's_sign": {"agree": 2, "disagree": 0, "too_close_to_tell": 1}, "on_each_pair's_order": {"agree": 3, "disagree": 0}, "mean_difference": -1.73, "mean_absolute_difference_as_percent_of_the_mean_size": 8.5, "mean_absolute_difference_in_changes_between_members_as_percent_of_their_mean_size": 1.0}}}, {"quantity": "the polarisation that reverses by the tetragonal structure, in μC/cm²", "methods_and_checks": ["DFT, from structures that the learned potential PET-MAD proposed. Each semilocal functional has its own relaxations, and any other method is a single point on those of r²SCAN+rVV10. The nearest checks against measurements follow, for r²SCAN+rVV10. The polarisation by the tetragonal route, against spontaneous ones inferred from Y-doped HfO2 films: 12% off on 3 values (mark 20%). This met our marks. That polarisation, against √3 times the remanent one of (111) HfO2 films with Ce, Y or Zr: 2.1 times as large on 5 values (mark 20%); the changes are 46% off; 2 of 2 go the right way. This missed our marks. A remanent value counts only the part of a film that is polar and switches."], "members": [{"member": "n = 0 (Zr24Hf8O64)", "r²SCAN+rVV10": 53.7, "r²SCAN": 51.8, "PBEsol": 54.4, "LDA": 56.5}, {"member": "n = 1 (Zr24Hf7SiO64)", "r²SCAN+rVV10": 47.9, "r²SCAN": 45.4, "PBEsol": 49.0, "LDA": 51.4}, {"member": "n = 2 (Zr23Hf7Si2O64)", "note": "Its own record lists a doubt. Of two searches for the stress-free polar phase, before any neutral vacancy was added, the less distorted cell was kept, which lay 21% of the way to another phase or variant. The other, at 35%, was 6 meV per formula unit lower in r²SCAN+rVV10.", "r²SCAN+rVV10": 40.0, "r²SCAN": 37.4, "PBEsol": 41.7, "LDA": 44.8}], "agreement": {"margin": 0.3, "all methods": {"on_each_member's_sign": {"agree": 3, "disagree": 0}, "on_each_pair's_order": {"agree": 3, "disagree": 0}}, "r²SCAN against r²SCAN+rVV10": {"on_each_member's_sign": {"agree": 3, "disagree": 0}, "on_each_pair's_order": {"agree": 3, "disagree": 0}, "mean_difference": -2.33, "mean_absolute_difference_as_percent_of_the_mean_size": 4.9, "mean_absolute_difference_in_changes_between_members_as_percent_of_their_mean_size": 5.1}, "PBEsol against r²SCAN+rVV10": {"on_each_member's_sign": {"agree": 3, "disagree": 0}, "on_each_pair's_order": {"agree": 3, "disagree": 0}, "mean_difference": 1.17, "mean_absolute_difference_as_percent_of_the_mean_size": 2.5, "mean_absolute_difference_in_changes_between_members_as_percent_of_their_mean_size": 7.3}, "LDA against r²SCAN+rVV10": {"on_each_member's_sign": {"agree": 3, "disagree": 0}, "on_each_pair's_order": {"agree": 3, "disagree": 0}, "mean_difference": 3.7, "mean_absolute_difference_as_percent_of_the_mean_size": 7.8, "mean_absolute_difference_in_changes_between_members_as_percent_of_their_mean_size": 14.6}}}, {"quantity": "the polarisation that reverses across the cation planes, in μC/cm²", "methods_and_checks": ["DFT, from structures that the learned potential PET-MAD proposed. Each semilocal functional has its own relaxations, and any other method is a single point on those of r²SCAN+rVV10. The nearest checks against measurements follow, for r²SCAN+rVV10. The polarisation by the tetragonal route, against spontaneous ones inferred from Y-doped HfO2 films: 12% off on 3 values (mark 20%). This met our marks. That polarisation, against √3 times the remanent one of (111) HfO2 films with Ce, Y or Zr: 2.1 times as large on 5 values (mark 20%); the changes are 46% off; 2 of 2 go the right way. This missed our marks. A remanent value counts only the part of a film that is polar and switches."], "members": [{"member": "n = 0 (Zr24Hf8O64)", "r²SCAN+rVV10": 66.9, "r²SCAN": 68.2, "PBEsol": 66.6, "LDA": 66.4}, {"member": "n = 1 (Zr24Hf7SiO64)", "r²SCAN+rVV10": 72.8, "r²SCAN": 74.5, "PBEsol": 72.2, "LDA": 71.7}, {"member": "n = 2 (Zr23Hf7Si2O64)", "note": "Its own record lists a doubt. Of two searches for the stress-free polar phase, before any neutral vacancy was added, the less distorted cell was kept, which lay 21% of the way to another phase or variant. The other, at 35%, was 6 meV per formula unit lower in r²SCAN+rVV10.", "r²SCAN+rVV10": 82.1, "r²SCAN": 84.0, "PBEsol": 80.8, "LDA": 80.1}], "agreement": {"margin": 0.3, "all methods": {"on_each_member's_sign": {"agree": 3, "disagree": 0}, "on_each_pair's_order": {"agree": 3, "disagree": 0}}, "r²SCAN against r²SCAN+rVV10": {"on_each_member's_sign": {"agree": 3, "disagree": 0}, "on_each_pair's_order": {"agree": 3, "disagree": 0}, "mean_difference": 1.63, "mean_absolute_difference_as_percent_of_the_mean_size": 2.2, "mean_absolute_difference_in_changes_between_members_as_percent_of_their_mean_size": 3.9}, "PBEsol against r²SCAN+rVV10": {"on_each_member's_sign": {"agree": 3, "disagree": 0}, "on_each_pair's_order": {"agree": 3, "disagree": 0}, "mean_difference": -0.733, "mean_absolute_difference_as_percent_of_the_mean_size": 1.0, "mean_absolute_difference_in_changes_between_members_as_percent_of_their_mean_size": 6.6}, "LDA against r²SCAN+rVV10": {"on_each_member's_sign": {"agree": 3, "disagree": 0}, "on_each_pair's_order": {"agree": 3, "disagree": 0}, "mean_difference": -1.2, "mean_absolute_difference_as_percent_of_the_mean_size": 1.6, "mean_absolute_difference_in_changes_between_members_as_percent_of_their_mean_size": 9.9}}}]}